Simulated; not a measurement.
{"formula": "La3Zn2In", "space_group": "Cmmm", "property": "optical response and colour of a metal", "method": {"name": "r²SCAN", "program": "dft", "known_error": "In our tests on 21 metals, its reflectance near 633 nm missed the measured one by 4 percentage points in the median, but by 19 to 28 in copper, TiN and AuAl₂, and in an earlier test by 38 in VN."}, "notes": ["The spectrum is that of independent particles, without local fields or spin–orbit coupling. The free electrons' damping isn't calculated, but taken as 0.1 eV. The transitions between bands are smeared by 0.1 eV, and their lifetimes, which would smooth peaks and dips, are left out.", "A reflectance is a flat surface's at normal incidence, and the colour is that of its mirror reflection in daylight. They and ε are means over polarisations. The film is free-standing and has that mean ε, and the sunlight is AM1.5G. The sphere is far smaller than the wavelength, and a value for a range is a mean over photon energy.", "r²SCAN misplaces the f levels of La, so the transitions from or to them are unreliable.", "The lowest plasmon is taken as the first energy at which ε₁ rises through zero with an ε₂ under 2, or under 5 if that zero is sharp. The strongest peak of energy loss can lie far higher. Over 8 eV ε₁ often grazes zero, so the plasmon can be many eV wide, and another zero could have counted. Its energy hasn't been tested against measurement."], "caution": "The crystal's structure or ground state is in some doubt; see the notes after the results.", "values": {"unscreened_plasma_energy_of_free_electrons_eV": 3.35, "least_unscreened_plasma_energy_over_polarisations_eV": 3.05, "polarisation_of_plasmon_and_onset": "along a", "lowest_plasmon_eV": 11.56, "interband_onset_eV": null, "reflectance_percent": {"450 nm": 60, "550 nm": 61, "633 nm": 59, "650 nm": 59}, "permittivity_at_633_nm": {"ε1": -4.6, "ε2": 22}, "interband_ε2": {"0.5 eV": 41, "0.75 eV": 28, "1 eV": 39, "1.25 eV": 35, "1.5 eV": 29, "2 eV": 21, "3 eV": 9.1, "5 eV": 6.0}, "plasmonic_quality_−ε1/ε2_at_633_nm": 0.21, "colour_CIELAB": {"L*": 82, "a*": -3, "b*": 1, "C*": 3}, "sunlight_absorbed_by_an_opaque_piece_percent": 39, "daylight_through_a_10_nm_film_percent": 22, "width_of_hyperbolic_range_eV": 0.0, "absorption_of_a_small_sphere_in_water_um2_per_um3": {"400 to 700 nm": 19, "700 to 1350 nm": 4.6}, "mean_interband_ε2_from_800_to_2500_nm": 33}, "structure": {"cell": {"a": 5.431, "b": 16.292, "c": 3.817}, "sites": [["La", "2a", 0, 0, 0], ["La", "4i", 0, 0.3243, 0], ["Zn", "4j", 0, 0.164, 0.5], ["In", "2c", 0.5, 0, 0.5]], "relaxed_in": "r²SCAN", "starting_structure": "a calculated one from the Alexandria database"}, "ground_state": {"method": "r²SCAN", "program": "dft", "energy_above_hull_meV_per_atom": 35, "magnetic_order": "none"}, "notes_on_the_results": {"notes": ["The free electrons' plasma energy is 3.35 eV (3.7 along a, 3.1 along b and 3.3 along c). The plasmon is given for light polarised along a, where the crystal conducts best. That polarisation's ε₁ first rises through zero at 0.69 eV, but with an ε₂ of 28 that is too damped to count as a plasmon. The lowest zero that is sharp, or has little loss, is the plasmon at 11.56 eV.", "Up to 8 eV, the mean ε₂ of the transitions between bands has a local peak of 39 at 1.1 eV. For light polarised along a, the ε₂ of the transitions between bands is already over 1 at 0.3 eV, the lowest energy that is looked at, so no onset is given. A clear window, in which it stays under 1 just above the plasmon, is looked for only where the plasmon lies under 5 eV.", "The absorption of a small sphere of it in water has no strong, clear peak between 0.5 and 5 eV, but rises to 80 μm² per μm³ by 5 eV. The sphere's plasmon needs ε₁ near −3.5 and a small ε₂.", "From 1.13 eV to 1.31 eV, ε₁ is negative for one polarisation and positive for another, and that is the widest of several such stretches. But to count as hyperbolic it has to be larger in size than ε₂ in both, and no such range is 0.05 eV wide. Within that stretch it comes nearest at 1.18 eV, where ε is −3.0 + 39i along a, 0.89 + 35i along b and 3.4 + 41i along c.", "The remaining notes are on the crystal's structure and ground state.", "Another structure of this formula, one from Alexandria in space group P4/mmm, lies 15 meV per atom below the crystal."]}, "run_times": {"this_property": ["r²SCAN single point with independent-particle optics (6 atoms, 336 k-points, 168-point k-mesh for the optics, 119 bands, k·p interpolation between the k-points): 81 s on 4 vCPUs (Intel Xeon)."]}}